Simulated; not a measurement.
{"material": "amorphous Sr₀.₆Sc₀.₄O₁.₂ on 4H-SiC", "family": "amorphous insulators on GaN and silicon carbide", "design": {"channel": "4H-SiC", "host": "Sr", "guest": "Sc", "share": 0.4, "nitrogen": 0}, "what": "one cell of amorphous Sr₀.₆Sc₀.₄O₁.₂", "formula": "Sc18Sr27O54", "method": "Quenched from the melt with the learned potential PET-MAD, which also gave the vibrations, and relaxed with its cell in r²SCAN (our DFT code). The gap with vibrations is from one snapshot, so its difference from the gap at rest is noisy. A gap is at Γ. It passes over one filled level for every 20 anions, and up to as many empty ones that are spread over fewer than ten atoms. Our DFT code is version 0.2.0, and VASP is version 6.6.1, in our patched build r10. PET-MAD gives forces in two ways, as the gradient of its energy and by a quicker direct prediction, which needn't agree with it. This cell was quenched with the gradient, and the glasses in the method's own check against measurements with the direct forces. The optical permittivity is from r²SCAN in VASP.", "check_against_measurements": {"summary": "Barriers for holes were compared with 18 photoemission values from three groups, mostly of simple oxides on GaN. A change of insulator within one group's values was 0.63 eV off, against 1.03 eV for predicting no change, but among the metal oxides alone it was hardly better than predicting no change. Barriers for electrons failed the same check (1.6 eV off, no better than no change), and oxynitrides, the interface's own dipole and the other properties are unchecked.", "properties": {"barrier for holes": {"bar": "missed, with an error in a change of 0.63 eV, where 0.5 was allowed and predicting no change gives 1.03", "least_change_taken_as_resolved": "0.65 eV"}}, "failed": {"barrier for electrons": "an error in a change of 1.63 eV, against a bar of 0.50 and 1.60 for predicting no change"}}, "known_limit": "Against 12 measured cases on GaN and SiC, ten of this method's conduction edges were within about 0.8 eV, as often high as low. MgO's was about 3 eV too low, and that of an oxide of Al and Ti 1.5 eV too high. So a change in the barrier for electrons between insulators was no better than predicting none.", "caveats": ["By our own rule, a cell is partly crystallised if its cations' strongest Bragg peak is over half a perfect crystal's. Glassy ones have 0.15 to 0.4 of it, and some lie between.", "The hybrid's gaps of these glasses can miss those of real films by about 2 eV either way. Silica's is 9.9 eV against a measured 8.9 (Afanas'ev and Stesmans, 2000), and MgO's barriers on GaN are 2.3 eV for holes and 0.1 for electrons, against a measured 1.2 and 2.8 (Supardan and colleagues, 2019)."], "quench_ps": 13.8, "partly_crystallised": false, "density_g_cm3": 3.85, "optical_permittivity_zz": 3.314, "gap_ev": {"r2scan": 3.266, "hse06": 4.218, "dielectric_dependent_pbe0": 5.388, "dielectric_dependent_pbe0_with_vibrations": 5.279}, "cations": {"Sc": {"anions_around": 4.611, "median_bond_angstrom": 2.026}, "Sr": {"anions_around": 5.63, "median_bond_angstrom": 2.536}}, "largest_force_left_ev_angstrom": 0.055, "structure_from_learned_potential": {"lattice_angstrom": [[12.039, 0.0, 0.0], [0.0, 12.039, 0.0], [0.0, 0.0, 12.039]], "sites_fractional": [["Sc", 0.0678, 0.1482, 0.9994], ["Sc", 0.8077, 0.8092, 0.1855], ["Sc", 0.7052, 0.5207, 0.1582], ["Sr", 0.4828, 0.085, 0.9398], ["Sr", 0.7364, 0.5312, 0.404], ["O", 0.3726, 0.9604, 0.0627], ["O", 0.0379, 0.4971, 0.1535], ["Sc", 0.731, 0.0356, 0.3612], ["O", 0.7984, 0.6415, 0.2265], ["O", 0.8641, 0.6496, 0.8701], ["O", 0.7444, 0.3736, 0.2148], ["O", 0.5402, 0.8515, 0.6454], ["O", 0.1022, 0.1486, 0.3777], ["Sc", 0.5417, 0.7804, 0.8046], ["O", 0.8363, 0.9062, 0.3179], ["O", 0.3806, 0.2507, 0.909], ["O", 0.3372, 0.3816, 0.1553], ["O", 0.39, 0.4921, 0.9525], ["Sr", 0.2301, 0.5256, 0.2403], ["O", 0.2735, 0.8018, 0.6571], ["Sr", 0.3784, 0.423, 0.5191], ["O", 0.9989, 0.2743, 0.605], ["Sc", 0.1095, 0.8153, 0.651], ["O", 0.2036, 0.3778, 0.6281], ["Sr", 0.1074, 0.5394, 0.4863], ["O", 0.3624, 0.7049, 0.2241], ["Sr", 0.8695, 0.5656, 0.6734], ["Sr", 0.3342, 0.224, 0.7188], ["O", 0.174, 0.4185, 0.8867], ["O", 0.3509, 0.9724, 0.473], ["Sr", 0.9677, 0.8216, 0.9379], ["O", 0.4171, 0.2825, 0.3829], ["O", 0.9568, 0.4323, 0.7941], ["Sr", 0.519, 0.3409, 0.2271], ["O", 0.2052, 0.1877, 0.0842], ["Sr", 0.9565, 0.3404, 0.2669], ["Sr", 0.7478, 0.1811, 0.1323], ["Sr", 0.4776, 0.6441, 0.0519], ["O", 0.1047, 0.6839, 0.3241], ["O", 0.1515, 0.7084, 0.9493], ["Sr", 0.8202, 0.2785, 0.8431], ["O", 0.4032, 0.7459, 0.8753], ["O", 0.8185, 0.134, 0.7112], ["Sr", 0.6628, 0.0209, 0.6985], ["Sc", 0.2948, 0.3606, 0.9925], ["Sc", 0.2433, 0.0292, 0.1253], ["Sr", 0.8109, 0.2364, 0.537], ["O", 0.5632, 0.5376, 0.2459], ["Sc", 0.7117, 0.5944, 0.8744], ["O", 0.0674, 0.9044, 0.7782], ["O", 0.5465, 0.5584, 0.5038], ["Sc", 0.0836, 0.3468, 0.7587], ["O", 0.6139, 0.641, 0.7214], ["O", 0.9353, 0.5249, 0.3823], ["O", 0.5959, 0.0741, 0.2713], ["O", 0.6331, 0.7281, 0.9354], ["O", 0.7055, 0.4466, 0.7917], ["Sr", 0.28, 0.5949, 0.8292], ["Sr", 0.2659, 0.7791, 0.4104], ["Sr", 0.2559, 0.8827, 0.8807], ["O", 0.3978, 0.0316, 0.7442], ["O", 0.7563, 0.7001, 0.5218], ["O", 0.9486, 0.1861, 0.1011], ["O", 0.6725, 0.0771, 0.5072], ["O", 0.1146, 0.9814, 0.0346], ["Sc", 0.9709, 0.6144, 0.2435], ["Sr", 0.9871, 0.0358, 0.2494], ["Sc", 0.6697, 0.8727, 0.0001], ["Sr", 0.2517, 0.2492, 0.2739], ["O", 0.6339, 0.8215, 0.1514], ["O", 0.1488, 0.3768, 0.3777], ["O", 0.2106, 0.9599, 0.2742], ["Sr", 0.4908, 0.1174, 0.443], ["O", 0.5977, 0.9352, 0.8672], ["O", 0.0267, 0.681, 0.6075], ["O", 0.9679, 0.7621, 0.1467], ["O", 0.6499, 0.2087, 0.9639], ["O", 0.0506, 0.2016, 0.8445], ["Sc", 0.3879, 0.9185, 0.6282], ["Sc", 0.1277, 0.2676, 0.5114], ["Sc", 0.5986, 0.7167, 0.5539], ["Sr", 0.4783, 0.8915, 0.2428], ["O", 0.743, 0.42, 0.5641], ["O", 0.2, 0.1317, 0.5818], ["O", 0.3151, 0.5814, 0.4194], ["O", 0.6481, 0.5144, 0.0091], ["O", 0.4906, 0.3621, 0.6784], ["O", 0.5057, 0.7698, 0.4146], ["Sc", 0.4633, 0.6267, 0.3518], ["Sc", 0.6142, 0.4696, 0.6507], ["O", 0.8191, 0.9115, 0.0467], ["Sc", 0.1877, 0.0262, 0.4525], ["Sr", 0.1674, 0.7803, 0.143], ["Sr", 0.0213, 0.5403, 0.9554], ["Sr", 0.0109, 0.0799, 0.6905], ["Sr", 0.5453, 0.371, 0.894], ["Sr", 0.9267, 0.7745, 0.4504], ["O", 0.0852, 0.9076, 0.511], ["O", 0.8386, 0.1533, 0.3325]]}, "structure_after_r2scan": {"lattice_angstrom": [[12.091, -0.257, -0.097], [-0.257, 12.021, -0.096], [-0.097, -0.096, 11.994]], "sites_fractional": [["Sc", 0.0595, 0.1488, 0.999], ["Sc", 0.8028, 0.809, 0.1896], ["Sc", 0.7012, 0.5203, 0.159], ["Sr", 0.4857, 0.0851, 0.9315], ["Sr", 0.7353, 0.5279, 0.4044], ["O", 0.363, 0.9601, 0.0494], ["O", 0.0306, 0.4999, 0.1525], ["Sc", 0.7266, 0.0365, 0.3599], ["O", 0.7974, 0.6423, 0.229], ["O", 0.8684, 0.6481, 0.8741], ["O", 0.7375, 0.3752, 0.2175], ["O", 0.5405, 0.8438, 0.6474], ["O", 0.0998, 0.1427, 0.3797], ["Sc", 0.5419, 0.7727, 0.8046], ["O", 0.8298, 0.9075, 0.3232], ["O", 0.378, 0.2427, 0.9088], ["O", 0.3353, 0.3804, 0.159], ["O", 0.3916, 0.4831, 0.9539], ["Sr", 0.2273, 0.5246, 0.2373], ["O", 0.2759, 0.8233, 0.6683], ["Sr", 0.377, 0.4261, 0.5179], ["O", 0.0035, 0.2634, 0.604], ["Sc", 0.1119, 0.8218, 0.6506], ["O", 0.2045, 0.3815, 0.6312], ["Sr", 0.1073, 0.5374, 0.4868], ["O", 0.3624, 0.7053, 0.2262], ["Sr", 0.8729, 0.5694, 0.6747], ["Sr", 0.3391, 0.229, 0.7146], ["O", 0.1723, 0.4106, 0.8927], ["O", 0.3548, 0.9667, 0.4651], ["Sr", 0.9673, 0.8242, 0.9458], ["O", 0.4124, 0.281, 0.386], ["O", 0.9605, 0.4319, 0.7852], ["Sr", 0.5146, 0.337, 0.2306], ["O", 0.2024, 0.1929, 0.0781], ["Sr", 0.9525, 0.3409, 0.2686], ["Sr", 0.7434, 0.1846, 0.1359], ["Sr", 0.4792, 0.6414, 0.0536], ["O", 0.1107, 0.6804, 0.3239], ["O", 0.1501, 0.7058, 0.958], ["Sr", 0.8195, 0.2805, 0.8456], ["O", 0.4037, 0.7311, 0.8736], ["O", 0.8178, 0.1358, 0.7139], ["Sr", 0.6569, 0.022, 0.6994], ["Sc", 0.2929, 0.35, 0.9953], ["Sc", 0.2412, 0.035, 0.114], ["Sr", 0.813, 0.2373, 0.5394], ["O", 0.5608, 0.5374, 0.2441], ["Sc", 0.7133, 0.5959, 0.8749], ["O", 0.0618, 0.9024, 0.7794], ["O", 0.5486, 0.5584, 0.5016], ["Sc", 0.0824, 0.3423, 0.7568], ["O", 0.6188, 0.6391, 0.7215], ["O", 0.9341, 0.5278, 0.3829], ["O", 0.5918, 0.0792, 0.2724], ["O", 0.6368, 0.7289, 0.936], ["O", 0.7072, 0.4465, 0.7926], ["Sr", 0.283, 0.5733, 0.8268], ["Sr", 0.2701, 0.7736, 0.416], ["Sr", 0.256, 0.8603, 0.8847], ["O", 0.4501, 0.0648, 0.6942], ["O", 0.7623, 0.6981, 0.526], ["O", 0.9455, 0.1899, 0.1025], ["O", 0.6758, 0.0761, 0.5072], ["O", 0.1035, 0.9846, 0.0354], ["Sc", 0.9696, 0.6167, 0.2442], ["Sr", 0.981, 0.0332, 0.2449], ["Sc", 0.6664, 0.8757, 0.0037], ["Sr", 0.2466, 0.2465, 0.2748], ["O", 0.6283, 0.8245, 0.1537], ["O", 0.1445, 0.3743, 0.3768], ["O", 0.2161, 0.9728, 0.2662], ["Sr", 0.4924, 0.1256, 0.4602], ["O", 0.5889, 0.9312, 0.8694], ["O", 0.034, 0.6815, 0.6051], ["O", 0.9675, 0.7735, 0.163], ["O", 0.6473, 0.2098, 0.963], ["O", 0.0414, 0.1999, 0.8443], ["Sc", 0.4007, 0.9245, 0.6197], ["Sc", 0.13, 0.2628, 0.5104], ["Sc", 0.6048, 0.7156, 0.5535], ["Sr", 0.4739, 0.8963, 0.2465], ["O", 0.7413, 0.4178, 0.5631], ["O", 0.211, 0.1336, 0.5767], ["O", 0.317, 0.5816, 0.4198], ["O", 0.647, 0.5162, 0.0081], ["O", 0.4863, 0.3718, 0.6806], ["O", 0.5129, 0.7706, 0.4156], ["Sc", 0.465, 0.6279, 0.3498], ["Sc", 0.6166, 0.4714, 0.6507], ["O", 0.8183, 0.9114, 0.0518], ["Sc", 0.1915, 0.0248, 0.4472], ["Sr", 0.1675, 0.7858, 0.1517], ["Sr", 0.0227, 0.5381, 0.9536], ["Sr", 0.0024, 0.0755, 0.6906], ["Sr", 0.5452, 0.3703, 0.8937], ["Sr", 0.9287, 0.7737, 0.447], ["O", 0.0876, 0.9072, 0.5087], ["O", 0.8368, 0.1556, 0.3302]]}, "run_times": ["r²SCAN and HSE06 on the channel's crystal in our DFT code (8 atoms): 8 s on 16 vCPUs (Intel Xeon).", "melt and quench of the insulator on the channel with PET-MAD, 10 runs (279 atoms): 1,026 to 2,203 s each on 16 vCPUs (AMD EPYC).", "r²SCAN relaxation of the stack in our DFT code, 10 runs (375 atoms): 272 to 489 s each on 16 vCPUs (AMD EPYC, Intel Xeon).", "melt, quench and vibrations of the glass with PET-MAD, on its energy's gradient, 6 runs (99 atoms): 3,382 to 3,461 s each on 4 vCPUs (AMD EPYC).", "r²SCAN relaxation of the glass in our DFT code, 6 runs (99 atoms): 219 to 366 s each on 16 vCPUs (AMD EPYC, Intel Xeon).", "levels of the glass in our DFT code, once with HSE06 and twice with dielectric-dependent PBE0, 6 runs (99 atoms): 229 to 438 s each on 16 vCPUs (AMD EPYC, Intel Xeon)."]}